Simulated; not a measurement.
{"formula": "K3Sb4O10(BO3)", "space_group": "P-1", "property": "electric field gradients and quadrupole couplings", "method": {"name": "r²SCAN", "program": "dft", "known_error": "In our tests on 74 crystals, 83 quadrupole couplings of various elements lay typically 10% from the measured ones, and within 25% four times in five, though small ones can be far off."}, "notes": ["The gradients are for atoms at rest. Vzz is the tensor's principal value of largest size. A coupling is the size of eQVzz/h, for the isotope's tabulated quadrupole moment Q (Stone, IAEA, INDC(NDS)-0833, 2021). A site's number counts its element's sites in the structure's order.", "Spin–orbit coupling is left out, which can move the gradients at and beside Sb. In our tests it moved some heavy elements' by next to nothing, and Bi's in Bi₂Se₃ by over half.", "The remaining notes are on the crystal's structure and ground state.", "The gap in r²SCAN is typically 20 to 30% too narrow, by our tests."], "caution": "Some of these results are doubtful; see the notes after them.", "structure": {"cell": {"a": 7.147, "b": 7.25, "c": 13.294, "alpha": 82.13, "beta": 79.99, "gamma": 62.93}, "sites": [["K", "2i", 0.1164, 0.0831, 0.0596], ["K", "2i", 0.2875, 0.2899, 0.8056], ["K", "2i", 0.3063, 0.2807, 0.5305], ["Sb", "2i", 0.1648, 0.7075, 0.2911], ["Sb", "2i", 0.1703, 0.2042, 0.2934], ["Sb", "2i", 0.3159, 0.8105, 0.7134], ["Sb", "2i", 0.4222, 0.4314, 0.1051], ["B", "2i", 0.1591, 0.7699, 0.5232], ["O", "2i", 0.0512, 0.1503, 0.4356], ["O", "2i", 0.0655, 0.4922, 0.3319], ["O", "2i", 0.0997, 0.7138, 0.7601], ["O", "2i", 0.1348, 0.1043, 0.6923], ["O", "2i", 0.1626, 0.6909, 0.14], ["O", "2i", 0.228, 0.6799, 0.4311], ["O", "2i", 0.2635, 0.2711, 0.15], ["O", "2i", 0.2712, 0.9164, 0.2534], ["O", "2i", 0.3224, 0.7493, 0.5729], ["O", "2i", 0.321, 0.8282, 0.8631], ["O", "2i", 0.4119, 0.4111, 0.9608], ["O", "2i", 0.4491, 0.1151, 0.34], ["O", "2i", 0.4651, 0.4846, 0.2492]], "relaxed_in": "r²SCAN", "starting_structure": "a measured one from the Crystallography Open Database"}, "values": {"sites": {"K1": {"Vzz_1e21_V_per_m2": -1.47, "asymmetry": 0.28, "isotope": "39K", "quadrupole_coupling_size_MHz": 2.14, "highest_NQR_line_MHz": 1.08}, "K2": {"Vzz_1e21_V_per_m2": 3.02, "asymmetry": 0.53, "isotope": "39K", "quadrupole_coupling_size_MHz": 4.4, "highest_NQR_line_MHz": 2.3}, "K3": {"Vzz_1e21_V_per_m2": -3.03, "asymmetry": 0.27, "isotope": "39K", "quadrupole_coupling_size_MHz": 4.42, "highest_NQR_line_MHz": 2.24}, "Sb1": {"Vzz_1e21_V_per_m2": -7.23, "asymmetry": 0.75, "Vzz_axis": "towards a neighbouring O", "isotope": "121Sb", "quadrupole_coupling_size_MHz": 94.9, "highest_NQR_line_MHz": 26.2}, "Sb2": {"Vzz_1e21_V_per_m2": -3.71, "asymmetry": 0.87, "Vzz_axis": "at 34° to its shortest bond (to O)", "isotope": "121Sb", "quadrupole_coupling_size_MHz": 48.7, "highest_NQR_line_MHz": 13.2}, "Sb3": {"Vzz_1e21_V_per_m2": 6.9, "asymmetry": 0.73, "Vzz_axis": "at 14° to its shortest bond (to O)", "isotope": "121Sb", "quadrupole_coupling_size_MHz": 90.6, "highest_NQR_line_MHz": 25.1}, "Sb4": {"Vzz_1e21_V_per_m2": 7.24, "asymmetry": 0.37, "Vzz_axis": "at 67° to its shortest bond (to O)", "isotope": "121Sb", "quadrupole_coupling_size_MHz": 95.0, "highest_NQR_line_MHz": 27.8}, "B": {"Vzz_1e21_V_per_m2": 2.54, "asymmetry": 0.02, "isotope": "11B", "quadrupole_coupling_size_MHz": 2.5, "highest_NQR_line_MHz": 1.25}, "O1": {"Vzz_1e21_V_per_m2": 10.0, "asymmetry": 0.62, "isotope": "17O", "quadrupole_coupling_size_MHz": 6.2, "highest_NQR_line_MHz": 1.75}, "O2": {"Vzz_1e21_V_per_m2": 11.6, "asymmetry": 0.6, "isotope": "17O", "quadrupole_coupling_size_MHz": 7.18, "highest_NQR_line_MHz": 2.03}, "O3": {"Vzz_1e21_V_per_m2": 11.0, "asymmetry": 0.63, "isotope": "17O", "quadrupole_coupling_size_MHz": 6.8, "highest_NQR_line_MHz": 1.91}, "O4": {"Vzz_1e21_V_per_m2": 11.7, "asymmetry": 0.39, "isotope": "17O", "quadrupole_coupling_size_MHz": 7.23, "highest_NQR_line_MHz": 2.11}, "O5": {"Vzz_1e21_V_per_m2": -10.4, "asymmetry": 0.77, "isotope": "17O", "quadrupole_coupling_size_MHz": 6.41, "highest_NQR_line_MHz": 1.76}, "O6": {"Vzz_1e21_V_per_m2": 11.2, "asymmetry": 0.5, "isotope": "17O", "quadrupole_coupling_size_MHz": 6.96, "highest_NQR_line_MHz": 2.0}, "O7": {"Vzz_1e21_V_per_m2": 11.0, "asymmetry": 0.86, "isotope": "17O", "quadrupole_coupling_size_MHz": 6.82, "highest_NQR_line_MHz": 1.85}, "O8": {"Vzz_1e21_V_per_m2": 12.2, "asymmetry": 0.57, "isotope": "17O", "quadrupole_coupling_size_MHz": 7.56, "highest_NQR_line_MHz": 2.15}, "O9": {"Vzz_1e21_V_per_m2": 9.68, "asymmetry": 0.09, "isotope": "17O", "quadrupole_coupling_size_MHz": 6.0, "highest_NQR_line_MHz": 1.8}, "O10": {"Vzz_1e21_V_per_m2": -10.8, "asymmetry": 0.71, "isotope": "17O", "quadrupole_coupling_size_MHz": 6.69, "highest_NQR_line_MHz": 1.86}, "O11": {"Vzz_1e21_V_per_m2": -8.64, "asymmetry": 0.98, "isotope": "17O", "quadrupole_coupling_size_MHz": 5.35, "highest_NQR_line_MHz": 1.42}, "O12": {"Vzz_1e21_V_per_m2": 12.0, "asymmetry": 0.6, "isotope": "17O", "quadrupole_coupling_size_MHz": 7.41, "highest_NQR_line_MHz": 2.1}, "O13": {"Vzz_1e21_V_per_m2": -8.48, "asymmetry": 0.64, "isotope": "17O", "quadrupole_coupling_size_MHz": 5.25, "highest_NQR_line_MHz": 1.47}}}, "ground_state": {"method": "r²SCAN", "program": "dft", "energy_above_hull_meV_per_atom": 0, "magnetic_order": "none"}, "notes_on_the_results": {"notes": ["By Löwdin's projections, Sb1's p orbital along the axis of Vzz holds 0.59 electrons, and the two across it 0.58 each on average; Sb3's p orbital along the axis of Vzz holds 0.58 electrons, and the two across it 0.59 each on average; Sb4's p orbital along the axis of Vzz holds 0.57 electrons, and the two across it 0.60 each on average. These counts move charge from anions to cations, so they compare only between sites with like neighbours, and to about 0.03 electron. In our tests an imbalance of under 0.2 electron followed the gradient poorly.", "Where the asymmetry is near 1, Vzz's sign and axis say little."]}, "run_times": {"this_property": ["r²SCAN single point with electric field gradients (42 atoms, 80 k-points): 34 s on 16 vCPUs (AMD EPYC).", "r²SCAN single point (42 atoms, 80 k-points): 60 s on 16 vCPUs (AMD EPYC).", "Together these used 25 vCPU-minutes."]}}